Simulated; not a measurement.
{"material": "amorphous SiO₂/largely crystalline HfO₂ with an oxide layer of 75% Dy and 25% Na", "family": "dipole layers between amorphous silica and largely crystalline hafnia", "design": {"dopant": "Na", "codopant": "Dy", "share": 75}, "added_cations_1e14_per_cm2": {"Dy": 5.44, "Na": 1.81}, "method": "Learned potentials made this structure. NEP89 quenched the two films, and PET-MAD relaxed them, and then, with every mass set to 25 u, melted the middle of the stack at 5000 K, held it at 3200 K for 4.5 ps, cooled it to 1400 K in 9 ps and then to 100 K, and relaxed it. r²SCAN in our DFT code at 500 eV (PAW, Γ point, dipole correction) then relaxed it for up to 12 steps, towards 0.12 eV/Å. Atoms tagged 0 stayed where the potentials put them, and those tagged 2 moved as one body. The undoped stacks' and crystalline oxides' values were calculated beforehand in our DFT code, with the same PAW files. A threshold shift is the vacuum step of a blank, which is the same stack with a layer of HfO₂, less this stack's. The learned potential is poor for open 4f shells, so it melted Y in place of Dy, and only the DFT relaxation tells the two apart. There Dy is trivalent, with its 4f electrons held in the core, so their levels are left out of the gap.", "check_against_measurements": "This method missed its check: for six elements, differences between mean shifts were 0.32 V off, where 0.25 was allowed and predicting no change gives 0.44. That supports a large change's direction, and not its size. The other quantities are unchecked. Measured with Dy alone, in other stacks: about −0.25 V from a 1 nm cap, of which an unknown share reached the interface (Van Elshocht et al., Journal of Vacuum Science and Technology B 27, 209, 2009). No measured shift was compared for Na.", "limits": "There is no silicon channel, gate metal or fixed charge, and the layer was put at the interface by hand. The potentials have no explicit long-range electrostatics. PET-MAD's energies favour large dipoles more than r²SCAN's do, so it probably exaggerates differences between layers. The slab's free faces can set its gap. The melt's height is fixed by an assumed volume for each oxide, which the added thickness mostly repeats.", "note": "This is one small glass. Its step scatters from glass to glass by 0.6 to 1.2 V, depending on the layer, so only the mean of many is a prediction. A state's shares are as our DFT code divides it among the atoms, and another division would give other shares.", "caution": "Some of these results are doubtful; see the notes after them.", "zero_of_the_shifts": "The blank only adds HfO₂ to HfO₂, which should shift nothing, yet its vacuum step lies 0.26 ± 0.05 V from that of the stack with no layer, for an unknown cause. So the zero of these shifts is unsure by about that much, and those from the blank were mostly more negative than the measured ones.", "threshold_shift_of_all_cells_V": {"mean": -0.84, "standard_error": 0.089, "cells": 127, "mean_from_the_stack_with_no_layer": -0.579}, "r2SCAN": {"vacuum_step_hafnia_less_silica_eV": -0.667, "slab_gap_eV": 4.27, "highest_filled_state_shares": {"O": 0.94, "Si": 0.0, "Hf": 0.01, "Dy": 0.04, "Na": 0.0}, "lowest_empty_state_shares": {"O": 0.49, "Si": 0.04, "Hf": 0.43, "Dy": 0.03, "Na": 0.01}, "threshold_shift_V": -0.301, "largest_force_left_eV_per_angstrom": 0.101, "dopants": {"Dy": {"effective_coordination_number": 4.97, "oxygen_bond_angstrom": 2.248, "share_of_its_oxygens_on_Si": 0.42, "share_of_its_oxygens_on_Hf": 0.58}, "Na": {"effective_coordination_number": 4.39, "oxygen_bond_angstrom": 2.424, "share_of_its_oxygens_on_Si": 0.8, "share_of_its_oxygens_on_Hf": 0.3}}, "Si_O_Si_bridges": 43, "oxygens_on_one_Si": 10, "O_O_bonds": 0}, "structure_from_the_learned_potentials": {"cell_angstrom": [10.5, 10.5, 29.0], "elements": "O O O Si O O Si O O Si Si Si O O Si Si O Si O Si O Si Si Si O O Si O Si O O O Si Si O O Si O O Si O O Si O O O O O O O O O O Si O Si Si O O Si O O O O O O O O Si O O O O Hf Hf O O O O O O O O Hf Hf O O Hf O O O Hf O O O O Hf Hf O O O O Hf O Hf O O O Hf O Hf Hf O O O O O Hf Hf Hf O O O Hf Hf O O Hf O Hf O O O Hf O Hf O O O O Hf O Hf O O O O O O Dy Dy Na O O Dy O O Dy Dy Na Dy O", "tags": "011011110011110001000010000011011101011110111101000011001110011110001010212112212221211212111111112222111222212212111221122122111222221121122211111111111111111111", "positions_angstrom": [[9.99, 1.163, 5.489], [6.994, 1.853, 10.462], [5.812, 0.709, 12.835], [6.334, 0.602, 7.279], [9.846, 8.124, 9.524], [8.453, 7.241, 14.432], [9.599, 3.2, 13.652], [9.77, 5.736, 10.688], [8.33, 4.993, 7.981], [7.31, 4.896, 9.245], [0.114, 1.86, 9.405], [4.365, 8.584, 10.048], [7.518, 0.346, 18.108], [9.173, 4.141, 14.877], [10.016, 8.405, 7.869], [2.273, 7.023, 7.099], [2.165, 5.665, 6.201], [7.583, 7.43, 13.112], [5.89, 4.426, 8.565], [10.462, 2.546, 6.278], [2.137, 4.033, 8.27], [7.879, 7.685, 6.055], [4.69, 1.916, 12.5], [8.198, 4.75, 6.364], [9.816, 9.944, 7.368], [5.176, 10.099, 6.727], [4.969, 8.501, 6.949], [7.59, 0.715, 6.26], [7.181, 2.995, 11.59], [7.471, 6.495, 9.737], [8.616, 7.689, 7.493], [1.802, 0.037, 12.246], [0.188, 4.49, 11.091], [8.878, 7.029, 10.364], [2.608, 6.528, 8.624], [7.587, 4.226, 10.665], [9.007, 10.452, 6.043], [4.035, 4.765, 10.257], [10.272, 3.19, 10.238], [7.816, 0.578, 9.931], [4.074, 7.38, 11.049], [3.49, 7.952, 6.504], [6.422, 9.892, 12.037], [8.585, 7.703, 11.821], [9.396, 0.816, 9.735], [0.44, 9.994, 15.426], [8.546, 9.016, 5.292], [0.09, 4.032, 12.649], [6.987, 0.029, 8.644], [0.841, 7.789, 7.148], [8.214, 6.169, 5.522], [1.482, 3.083, 5.917], [5.497, 9.479, 10.829], [9.804, 0.69, 15.428], [6.249, 7.796, 6.211], [5.566, 3.624, 7.166], [2.702, 5.082, 9.458], [6.717, 8.877, 13.256], [1.498, 1.182, 9.86], [2.477, 4.132, 6.685], [10.492, 2.224, 7.861], [8.251, 0.454, 15.169], [7.846, 10.163, 11.283], [3.113, 9.66, 9.976], [3.912, 9.922, 14.942], [5.664, 2.043, 7.479], [4.088, 3.887, 6.538], [4.992, 8.235, 8.537], [2.544, 0.414, 10.876], [6.736, 4.058, 6.118], [8.272, 2.755, 12.743], [9.41, 3.754, 5.934], [3.495, 0.331, 21.694], [8.891, 0.392, 19.606], [2.082, 5.587, 22.179], [10.103, 5.649, 19.86], [4.843, 8.917, 19.628], [8.703, 2.089, 23.659], [8.705, 9.085, 23.66], [2.295, 5.574, 20.063], [0.967, 0.338, 21.894], [6.218, 3.839, 21.894], [0.645, 9.088, 23.706], [9.016, 3.78, 19.553], [9.999, 0.337, 23.286], [5.008, 3.855, 17.986], [10.341, 4.006, 17.893], [2.083, 9.087, 22.18], [2.206, 7.268, 18.014], [8.704, 5.589, 23.662], [9.97, 9.184, 19.134], [3.663, 3.827, 19.597], [7.574, 2.091, 20.041], [4.997, 0.271, 18.002], [7.605, 5.54, 20.055], [7.582, 3.805, 18.112], [3.585, 7.324, 19.552], [6.332, 9.13, 18.306], [8.746, 7.332, 21.702], [3.453, 9.085, 23.652], [8.747, 0.333, 21.703], [0.644, 2.088, 23.707], [3.519, 0.27, 19.511], [2.044, 0.34, 18.099], [1.026, 5.6, 18.426], [6.219, 0.34, 21.894], [3.494, 3.835, 21.696], [0.966, 3.837, 21.891], [4.746, 7.337, 23.281], [2.413, 4.066, 17.943], [7.335, 9.088, 22.187], [2.081, 2.088, 22.179], [7.601, 9.076, 20.059], [5.892, 2.088, 23.708], [4.829, 5.599, 19.874], [6.598, 5.628, 16.286], [4.781, 2.057, 19.785], [4.746, 0.336, 23.28], [9.999, 3.837, 23.285], [1.176, 2.251, 17.868], [6.188, 8.712, 16.277], [0.968, 7.337, 21.893], [6.22, 7.339, 21.896], [6.145, 2.027, 18.321], [4.746, 3.837, 23.28], [5.893, 5.587, 23.708], [7.479, 7.276, 18.188], [6.289, 5.484, 18.468], [4.143, 5.592, 14.76], [7.333, 2.089, 22.186], [3.452, 2.086, 23.65], [3.453, 5.589, 23.651], [0.646, 5.586, 23.706], [9.999, 7.337, 23.285], [3.79, 1.449, 11.249], [8.95, 7.364, 19.541], [3.496, 7.333, 21.695], [5.814, 2.131, 16.235], [10.107, 1.984, 19.487], [8.744, 3.836, 21.703], [7.334, 5.588, 22.188], [5.893, 9.09, 23.707], [5.244, 6.932, 15.806], [4.808, 6.934, 17.722], [3.872, 2.261, 13.829], [6.458, 6.313, 12.897], [2.254, 2.212, 16.101], [10.304, 1.801, 14.206], [1.654, 5.009, 10.725], [4.017, 3.47, 15.885], [5.937, 0.122, 15.248], [10.167, 9.666, 11.715], [5.665, 3.234, 12.204], [10.126, 6.93, 17.558], [8.76, 5.947, 16.03], [2.295, 2.18, 19.898], [2.372, 9.048, 20.062], [0.962, 9.02, 17.564], [4.552, 5.653, 12.154], [8.108, 2.676, 16.188], [2.281, 0.592, 14.445], [10.06, 1.398, 16.884]]}, "structure_after_r2SCAN": {"cell_angstrom": [10.5, 10.5, 29.0], "elements": "O O O Si O O Si O O Si Si Si O O Si Si O Si O Si O Si Si Si O O Si O Si O O O Si Si O O Si O O Si O O Si O O O O O O O O O O Si O Si Si O O Si O O O O O O O O Si O O O O Hf Hf O O O O O O O O Hf Hf O O Hf O O O Hf O O O O Hf Hf O O O O Hf O Hf O O O Hf O Hf Hf O O O O O Hf Hf Hf O O O Hf Hf O O Hf O Hf O O O Hf O Hf O O O O Hf O Hf O O O O O O Dy Dy Na O O Dy O O Dy Dy Na Dy O", "tags": "011011110011110001000010000011011101011110111101000011001110011110001010212112212221211212111111112222111222212212111221122122111222221121122211111111111111111111", "positions_angstrom": [[9.99, 1.163, 5.489], [6.969, 1.914, 10.315], [5.728, 0.708, 12.693], [6.334, 0.602, 7.279], [9.815, 8.126, 9.522], [8.468, 7.18, 14.29], [9.546, 3.084, 13.487], [9.722, 5.762, 10.702], [8.33, 4.993, 7.981], [7.31, 4.896, 9.245], [0.106, 1.879, 9.394], [4.31, 8.543, 10.005], [7.202, 0.036, 17.54], [9.034, 3.971, 14.702], [10.016, 8.405, 7.869], [2.273, 7.023, 7.099], [2.165, 5.665, 6.201], [7.451, 7.482, 13.122], [5.89, 4.426, 8.565], [10.462, 2.546, 6.278], [2.137, 4.033, 8.27], [7.879, 7.685, 6.055], [4.586, 1.859, 12.317], [8.198, 4.75, 6.364], [9.816, 9.944, 7.368], [5.176, 10.099, 6.727], [4.969, 8.501, 6.949], [7.59, 0.715, 6.26], [7.092, 2.983, 11.51], [7.435, 6.504, 9.67], [8.616, 7.689, 7.493], [1.778, -0.044, 12.069], [0.169, 4.522, 11.06], [8.818, 7.041, 10.336], [2.608, 6.528, 8.624], [7.504, 4.302, 10.715], [9.007, 10.452, 6.043], [4.001, 4.677, 10.197], [10.269, 3.24, 10.173], [7.821, 0.616, 9.893], [3.992, 7.34, 10.992], [3.49, 7.952, 6.504], [6.381, 9.907, 11.935], [8.366, 7.676, 11.758], [9.396, 0.848, 9.736], [0.274, 9.74, 14.928], [8.546, 9.016, 5.292], [0.068, 3.989, 12.586], [6.987, 0.029, 8.644], [0.841, 7.789, 7.148], [8.214, 6.169, 5.522], [1.482, 3.083, 5.917], [5.441, 9.429, 10.778], [9.654, 0.444, 15.031], [6.249, 7.796, 6.211], [5.566, 3.624, 7.166], [2.677, 5.08, 9.439], [6.686, 8.955, 13.185], [1.497, 1.191, 9.75], [2.477, 4.132, 6.685], [10.492, 2.224, 7.861], [8.115, 0.26, 14.691], [7.81, 10.206, 11.231], [3.061, 9.597, 9.829], [3.862, 9.472, 14.549], [5.664, 2.043, 7.479], [4.088, 3.887, 6.538], [4.992, 8.235, 8.537], [2.519, 0.361, 10.714], [6.736, 4.058, 6.118], [8.216, 2.659, 12.592], [9.41, 3.754, 5.934], [3.122, 0.038, 21.156], [8.564, 0.116, 19.05], [1.709, 5.294, 21.641], [9.786, 5.347, 19.37], [4.497, 8.693, 19.21], [8.33, 1.796, 23.121], [8.332, 8.792, 23.122], [1.966, 5.298, 19.547], [0.594, 0.045, 21.356], [5.845, 3.546, 21.356], [0.272, 8.796, 23.168], [8.709, 3.504, 19.048], [9.626, 0.044, 22.748], [4.75, 3.572, 17.557], [10.11, 3.682, 17.458], [1.71, 8.794, 21.642], [1.959, 6.948, 17.45], [8.331, 5.296, 23.123], [9.659, 8.917, 18.685], [3.354, 3.559, 19.093], [7.216, 1.81, 19.489], [4.735, -0.071, 17.449], [7.261, 5.249, 19.553], [7.34, 3.596, 17.564], [3.275, 7.06, 19.024], [5.999, 8.752, 17.839], [8.373, 7.039, 21.164], [3.08, 8.792, 23.114], [8.374, 0.04, 21.165], [0.271, 1.795, 23.169], [3.254, -0.061, 18.985], [1.83, 0.032, 17.569], [0.741, 5.314, 17.933], [5.846, 0.047, 21.356], [3.12, 3.542, 21.158], [0.592, 3.544, 21.353], [4.373, 7.044, 22.743], [2.182, 3.848, 17.41], [6.962, 8.796, 21.649], [1.708, 1.796, 21.641], [7.257, 8.768, 19.515], [5.519, 1.795, 23.169], [4.482, 5.343, 19.348], [6.185, 5.376, 15.821], [4.414, 1.728, 19.242], [4.373, 0.044, 22.742], [9.626, 3.544, 22.747], [0.929, 1.968, 17.455], [6.141, 8.389, 15.817], [0.595, 7.044, 21.355], [5.847, 7.046, 21.358], [5.841, 1.722, 17.833], [4.373, 3.544, 22.742], [5.52, 5.294, 23.17], [7.281, 6.921, 17.663], [5.97, 5.227, 17.972], [3.791, 5.419, 14.32], [6.96, 1.796, 21.648], [3.078, 1.793, 23.112], [3.08, 5.296, 23.113], [0.273, 5.293, 23.168], [9.626, 7.044, 22.747], [3.791, 1.38, 11.008], [8.682, 7.083, 19.06], [3.122, 7.04, 21.156], [5.55, 1.922, 15.789], [9.765, 1.702, 19.056], [8.371, 3.543, 21.165], [6.961, 5.295, 21.65], [5.52, 8.797, 23.169], [4.979, 6.804, 15.26], [4.64, 6.9, 17.304], [3.633, 2.099, 13.561], [6.132, 6.516, 13.186], [2.066, 1.931, 15.745], [10.217, 1.654, 13.95], [1.634, 5.067, 10.714], [3.733, 3.313, 15.504], [5.822, -0.141, 14.994], [10.068, 9.659, 11.964], [5.572, 3.194, 12.12], [9.872, 6.694, 17.168], [8.398, 5.731, 15.793], [1.934, 1.942, 19.359], [1.988, 8.733, 19.483], [0.684, 8.724, 17.157], [4.383, 5.594, 12.096], [7.787, 2.417, 15.671], [2.236, 0.264, 14.238], [9.838, 0.978, 16.564]]}, "notes_on_the_results": {"known_limit": "Where our DFT code holds a lanthanide's 4f shell in the core, it uses pslibrary's PAW files with an added f projector. That projector was set by agreement with VASP, so a repeat in VASP isn't wholly independent. "}, "run_times": ["melt and quench of 2 cells with the learned potential PET-MAD, 64 runs (162 atoms): 2,286 to 7,151 s each on 4 vCPUs (AMD EPYC, Intel Xeon).", "r²SCAN relaxation in our DFT code, 127 runs (162 atoms): 120 to 1,140 s each on 16 vCPUs (AMD EPYC, Intel Xeon).", "HSE06 single point in our DFT code, 4 runs (162 atoms): 818 to 1,476 s each on 16 vCPUs (Intel Xeon)."]}